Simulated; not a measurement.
{"formula": "Sc4PdAg2Al", "space_group": "R-3m", "property": "optical response and colour of a metal", "method": {"name": "r²SCAN", "program": "dft", "known_error": "In our tests on 21 metals, its reflectance near 633 nm missed the measured one by 4 percentage points in the median, but by 19 to 28 in copper, TiN and AuAl₂, and in an earlier test by 38 in VN."}, "notes": ["The spectrum is that of independent particles, without local fields or spin–orbit coupling. The free electrons' damping isn't calculated, but taken as 0.1 eV. The transitions between bands are smeared by 0.1 eV, and their lifetimes, which would smooth peaks and dips, are left out.", "A reflectance is a flat surface's at normal incidence, and the colour is that of its mirror reflection in daylight. They and ε are means over polarisations. The film is free-standing and has that mean ε, and the sunlight is AM1.5G. The sphere is far smaller than the wavelength, and a value for a range is a mean over photon energy.", "r²SCAN puts the filled d bands of Ag too high, so any transitions from them begin too low, in a true metal by some tenths of an eV.", "The lowest plasmon is taken as the first energy at which ε₁ rises through zero with an ε₂ under 2, or under 5 if that zero is sharp. The strongest peak of energy loss can lie far higher. Over 8 eV ε₁ often grazes zero, so the plasmon can be many eV wide, and another zero could have counted. Its energy hasn't been tested against measurement."], "values": {"unscreened_plasma_energy_of_free_electrons_eV": 4.09, "least_unscreened_plasma_energy_over_polarisations_eV": 3.49, "polarisation_of_plasmon_and_onset": "across c", "lowest_plasmon_eV": 12.05, "interband_onset_eV": null, "reflectance_percent": {"450 nm": 44, "550 nm": 45, "633 nm": 47, "650 nm": 47}, "permittivity_at_633_nm": {"ε1": -1.0, "ε2": 12}, "interband_ε2": {"0.5 eV": 57, "0.75 eV": 34, "1 eV": 21, "1.25 eV": 15, "1.5 eV": 12, "2 eV": 12, "3 eV": 8.4, "5 eV": 9.1}, "plasmonic_quality_−ε1/ε2_at_633_nm": 0.09, "colour_CIELAB": {"L*": 73, "a*": 0, "b*": 2, "C*": 2}, "sunlight_absorbed_by_an_opaque_piece_percent": 44, "daylight_through_a_10_nm_film_percent": 37, "width_of_hyperbolic_range_eV": 0.0, "absorption_of_a_small_sphere_in_water_um2_per_um3": {"400 to 700 nm": 24, "700 to 1350 nm": 8.9}, "mean_interband_ε2_from_800_to_2500_nm": 26}, "structure": {"cell": {"a": 4.785, "c": 23.38}, "sites": [["Sc", "6c", 0, 0, 0.1199], ["Sc", "6c", 0, 0, 0.3715], ["Pd", "3a", 0, 0, 0], ["Ag", "6c", 0, 0, 0.2427], ["Al", "3b", 0, 0, 0.5]], "relaxed_in": "r²SCAN", "starting_structure": "a calculated one from the Alexandria database"}, "ground_state": {"method": "r²SCAN", "program": "dft", "energy_above_hull_meV_per_atom": 7, "magnetic_order": "none"}, "notes_on_the_results": {"notes": ["The free electrons' plasma energy is 4.09 eV (4.4 across c and 3.5 along c). The plasmon is given for light polarised across c, where the crystal conducts best. That polarisation's ε₁ first rises through zero at 2.24 eV, but with an ε₂ of 10 that is too damped to count as a plasmon. The lowest zero that is sharp, or has little loss, is the plasmon at 12.05 eV.", "Up to 8 eV, the mean ε₂ of the transitions between bands has a local peak of 9.8 at 5.6 eV. For light polarised across c, the ε₂ of the transitions between bands is already over 1 at 0.3 eV, the lowest energy that is looked at, so no onset is given. A clear window, in which it stays under 1 just above the plasmon, is looked for only where the plasmon lies under 5 eV.", "The absorption of a small sphere of it in water has no strong, clear peak between 0.5 and 5 eV. The sphere's plasmon needs ε₁ near −3.5 and a small ε₂.", "From 2.25 eV to 2.50 eV, ε₁ is negative for one polarisation and positive for another, and that is the widest of several such stretches. But to count as hyperbolic it has to be larger in size than ε₂ in both, and no such range is 0.05 eV wide. Within that stretch it comes nearest at 2.36 eV, where ε is 0.33 + 11i across c and −2.1 + 12i along c."]}, "run_times": {"this_property": ["r²SCAN single point with independent-particle optics (8 atoms, 500 k-points, 124 bands, k·p interpolation between the k-points): 83 s on 4 vCPUs (AMD EPYC)."]}}